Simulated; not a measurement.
{"formula": "Sc2FePd", "space_group": "P4/mmm", "property": "plasma frequency and Fermi velocity", "method": {"name": "r²SCAN", "program": "The DFT code and BoltzTraP2 26.3.1", "known_error": "In our tests on 28 metals, its plasma frequencies missed the measured ones by 13% in the median and were mostly too high, most of all in the magnets Fe and FeSn, at 1.7 and 2.6 times the measured."}, "notes": ["BoltzTraP2 interpolated the bands from 264 irreducible k-points. The sums over the Fermi surface are at 300 K, without spin–orbit coupling. The plasma frequency is Drude's, unscreened. All electrons are taken to have one mean free path λ, which isn't calculated. Correlations that make electrons heavier are left out.", "These are the figures of the magnetic order that is given, and can change much with that order.", "The remaining notes are on the crystal's structure and ground state.", "r²SCAN puts the magnetic metals Cr, Fe and Co too low in energy beside many of their compounds, so one that has been made can seem unstable, most of all where that element is among its competing phases.", "r²SCAN can give a metal moments that are too large, or that the real one lacks, and can choose the wrong order."], "structure": {"cell": {"a": 3.227, "c": 6.557}, "sites": [["Sc", "2g", 0, 0, 0.2399], ["Fe", "1c", 0.5, 0.5, 0], ["Pd", "1d", 0.5, 0.5, 0.5]], "relaxed_in": "r²SCAN", "starting_structure": "a calculated one from the Alexandria database"}, "values": {"plasma_frequency_eV": 5.3, "rms_fermi_velocity_1e5_m_per_s": 4.54, "resistivity_times_mean_free_path_1e-16_ohm_m2": 9.61, "lowest_plasma_frequency_eV": 4.72, "highest_plasma_frequency_eV": 5.57, "resistivity_times_mean_free_path_along_best_axis_1e-16_ohm_m2": 8.29, "resistivity_times_mean_free_path_along_worst_axis_1e-16_ohm_m2": 14.1, "spin_polarisation_of_current_percent": 43}, "ground_state": {"method": "r²SCAN", "program": "dft", "energy_above_hull_meV_per_atom": 100, "magnetic_order": "ferromagnetic"}, "notes_on_the_results": {"notes": ["The plasma frequency is 5.57 eV in the ab plane and 4.72 along c, with a root mean square of 5.30.", "The resistivity times λ is 8.29 × 10⁻¹⁶ Ω m² in the ab plane and 14.1 along c, with a harmonic mean of 9.61.", "The mean plasma frequency is 4.49 eV for the majority spin and 2.82 eV for the minority spin, which add in squares. In these sums the two spins have 0.25 and 0.64 states per eV and atom, with root-mean-square velocities of 7.31 and 2.84 × 10⁵ m/s. With one relaxation time, the current's spin polarisation is 43%, in favour of the majority spin."]}, "run_times": {"this_property": ["r²SCAN single point with band energies, 3 runs (4 atoms, 3,072 k-points, spin-polarised): from 12 s (bands at 108 k-points) to 13 s (bands at 320 k-points) on 16 vCPUs (AMD EPYC), summing to 37 s.", "BoltzTraP2, band interpolation and Boltzmann transport, 2 runs (4 atoms, 10 bands): 31 s (264 irreducible k-points) and 34 s (108 irreducible k-points) on 4 vCPUs (AMD EPYC).", "Together these used 14 vCPU-minutes."]}}